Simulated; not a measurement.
{"formula": "La3CuSe6", "space_group": "P2_1/m", "property": "refractive index and optical absorption", "method": {"name": "r²SCAN+rVV10 by independent particles, moved to HSE06's gap, without excitons, local fields, phonons or spin–orbit coupling", "program": "dft", "known_error": "In our tests on 54 crystals with direct gaps over 1.2 eV, it missed the refractive index measured below the gap by 3% on average, while Abbe numbers were about a quarter too high, and absorption near the edge was often only half the measured."}, "notes": ["Local fields, which are strong in a molecule or a molecular ion, would lower the index most along its bonds, and can halve the birefringence. r²SCAN+rVV10 misplaces the f levels of La, so the transitions from or to them are unreliable.", "The onsets share the error of HSE06's gap. In our tests on 80 compounds of Cu or Ag, HSE06 missed the measured gap by 0.35 eV on average, and was usually too narrow.", "The remaining notes are on the crystal's structure and ground state.", "r²SCAN+rVV10 puts Cu's and Ag's filled d levels too high, so such a compound's gap is typically 0.6 to 1.1 eV too narrow, and can close."], "structure": {"cell": {"a": 7.259, "b": 17.357, "c": 8.192, "beta": 90.83}, "sites": [["La", "2e", 0.2292, 0.25, 0.0494], ["La", "2e", 0.7648, 0.25, 0.5574], ["La", "4f", 0.2535, 0.086, 0.4385], ["La", "4f", 0.2817, 0.5901, 0.0536], ["Cu", "4f", 0.0989, 0.0274, 0.7998], ["Se", "2e", 0.1148, 0.25, 0.3908], ["Se", "2e", 0.861, 0.25, 0.9065], ["Se", "4f", 0.1109, 0.0797, 0.0854], ["Se", "4f", 0.1134, 0.5818, 0.3927], ["Se", "4f", 0.4166, -0.0003, 0.7445], ["Se", "4f", 0.4136, 0.179, 0.7403], ["Se", "4f", 0.4308, 0.6784, 0.7486]], "relaxed_in": "r²SCAN+rVV10", "starting_structure": "a guess, made by putting other elements into another crystal's structure, and relaxing or resizing it with learned potentials"}, "values": {"refractive_index_at_long_wavelengths": 2.99, "electronic_permittivity": 9.09, "refractive_index_at_589_nm": 4.23, "refractive_index_at_589_nm_by_polarisation": {"nearly perpendicular to the bc plane": 2.93, "at 6° from c": 2.98, "along b": 6.79}, "birefringence_at_long_wavelengths": 0.909, "birefringence_at_589_nm": 3.858, "abbe_number": null, "onset_of_direct_absorption_at_1_per_μm_eV": 1.89, "onset_above_band_gap_eV": 0.14, "onset_of_direct_absorption_at_10_per_μm_eV": 2.05, "direct_absorption_at_589_nm_per_μm": 18, "efficiency_of_an_ideal_solar_cell_0.5_μm_thick_by_direct_absorption_percent": 23.3}, "ground_state": {"method": "r²SCAN+rVV10", "program": "dft", "energy_above_hull_meV_per_atom": 9, "magnetic_order": "none"}, "notes_on_the_results": {"notes": ["Every transition is moved up by 0.62 eV, which makes the least direct gap 1.78 eV, as in HSE06. The band gap in HSE06 is 1.75 eV, and without phonons nothing is absorbed between the two.", "The transition across r²SCAN+rVV10's least direct gap, at Γ, is weak: its Kane energy 2|p|²/m is 0.02 eV, as a mean over polarisations. That is summed over the 2 transitions within about 0.03 eV of the lowest. The first transition at that point whose mean Kane energy is 1 eV or more lies 0.09 eV higher.", "Some polarisation reaches 1 per μm at 1.86 eV, and at 2.33 eV all of them do, a spread of 0.47 eV. The first polarisation lies along b and the last at 39° from c, 90° apart.", "Up to 9 eV, the mean ε₂, smoothed by 0.1 eV, has peaks of 11 at 2.2 eV and 9.8 at 4.7 eV.", "Light of 589 nm lies above the direct gap, so the index there is the real part of a complex one, which we haven't tested and which can change fast with the wavelength. The mean index doesn't rise from 656 nm to 486, where it is 3.74 and 3.24, so it has no Abbe number.", "The mean indices, the absorption, its onsets and the efficiency are from n and k averaged over the three principal polarisations, whose permittivities are the eigenvalues of the complex tensor. The electronic permittivity is the mean of those eigenvalues in the static limit, and so needn't be the mean index squared. At 589 nm the three polarisations have indices of 2.93, 2.98 and 6.79, and coefficients 4πk/λ of 0.81, 0.52 and 54 per μm. The onsets that are given for single polarisations are for linear ones, which needn't be these. Where the polarisations differ much, a real film or powder can be far from their mean, depending on its grains' size and orientation.", "Sunlight (AM1.5G) offers 21.0 mA/cm² above the band gap of 1.75 eV, of which a film 500 nm thick on a mirror, with no reflection at its front, absorbs 17.5. With only the radiative loss of a perfect absorber with that gap, a film's efficiency would be 23.3%.", "The remaining notes are on the crystal's structure and ground state.", "An estimate puts this formula's other structure higher. It rests on a stored DFT result in the DFT code's r²SCAN+D4, shifted by a fit to the scale of the DFT code's r²SCAN+rVV10. Only the shift depends on a structure that a learned potential relaxed."]}, "run_times": {"this_property": ["HSE06 single point with band energies (40 atoms, 6 k-points, bands at 8 k-points): 77 s on 32 vCPUs (Intel Xeon).", "r²SCAN+rVV10 single point with independent-particle optics (40 atoms, 16 k-points, 626 bands, k·p interpolation between the k-points): 9.2 min on 16 vCPUs (Intel Xeon).", "r²SCAN+rVV10 single point with independent-particle optics (40 atoms, 16 k-points, 1 k-point for the optics, 204 empty bands): 2.5 min on 16 vCPUs (Intel Xeon).", "Together these used 3.8 vCPU-hours."]}}